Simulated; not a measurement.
{"formula": "Sr5V3O12(O2)", "space_group": "P6_3/m", "property": "surface energy and work function", "of": {"face": "(1 0 -1 1)", "terminations": ["2 O (out of 3 O), with half a plane of Sr at 0.46 Å, O at 0.89 Å, 2 O (out of 3 O) at 1.00 Å and SrVO at 1.40 Å beneath it as cut", "O (out of 3 O), with half a plane of Sr at 0.46 Å, O at 0.89 Å, O (out of 3 O) at 0.98 Å and SrVO at 1.39 Å beneath it as cut"]}, "method": {"name": "r²SCAN on a slab", "program": "dft", "known_error": "In our r²SCAN tests on four faces of Fe and Ni, work functions were 0.25 to 1.0 eV too low, and Fe's mean surface energy matched measurement; other magnets' are untested."}, "notes": ["The slab was started in the crystal's magnetic order, and no other was tried at the face.", "The surface stress is rough: in our test on one face of a metal, it went from 0.8 to 1.9 N/m with the mesh and the thickness.", "The moments are sizes, for each element's outermost atoms, however deep those lie. Each is within a sphere whose radius is about 0.4 of its atom's shortest bond, so a change in that bond at the face changes the value by that alone.", "The cut isn't flat, but goes round some atoms.", "The cut breaks 18.2 Sr–O (2.51 to 2.84 Å) bonds per nm², for the two new faces together.", "The slab's two sides differ, so its energy and stress are their means, and any pair of numbers is in the order of the terminations.", "The slab is bare and stoichiometric. A learned potential (PET-OMat) chose its cut and starting positions, from which r²SCAN relaxed it, with its middle held. A reconstruction may have been missed, and no other thickness was tried.", "The remaining notes are on the crystal's structure and ground state.", "r²SCAN can give a metal moments that are too large, or that the real one lacks, and can choose the wrong order."], "caution": "Some of these results are doubtful; see the notes after them.", "values": {"mean_surface_energy_J_per_m2": 0.71, "work_function_eV": null, "mean_tensile_surface_stress_averaged_over_directions_N_per_m": 0.3, "outer_atoms_move_out_from_slab_middle_A": [{"O": {"least": -0.06, "greatest": 0.14}}, {"O": -0.04}], "moment_within_spheres_of_topmost_atoms_μB": [{"O": {"least": 0, "greatest": 0.33}}, {"O": 0.0}], "their_moment_within_spheres_in_the_crystal_μB": [{"O": {"least": 0, "greatest": 0.33}}, {"O": 0.0}]}, "structure": {"cell": {"a": 10.075, "c": 7.379}, "sites": [["Sr", "4f", "1/3", "2/3", 0.0013], ["Sr", "6h", 0.0067, 0.2504, 0.25], ["V", "6h", 0.4015, 0.3695, 0.25], ["O", "4e", 0, 0, 0.0897], ["O", "6h", 0.1637, 0.68, 0.25], ["O", "6h", 0.5286, 0.127, 0.25], ["O", "12i", 0.0937, 0.3457, 0.5663]], "relaxed_in": "r²SCAN", "starting_structure": "a guess, made by putting other elements into another crystal's structure, and relaxing or resizing it with learned potentials", "slab": {"atoms": 88, "thickness_A": 11.3, "surface_cell": {"a": 10.08, "b": 12.49, "gamma": 66.2}}}, "ground_state": {"method": "r²SCAN", "program": "dft", "energy_above_hull_meV_per_atom": 0, "magnetic_order": "ferromagnetic", "kind_of_order_is_decided_in_this_method": false}, "notes_on_the_results": {"notes": ["Those differ slightly, which adds to the error of any difference between the runs, and can by itself fail a check.", "The crystal has next to no gap, but the slab has one of 0.38 eV, and its Fermi level is taken at the middle of that. So its levels are unreliable, and aren't given as values.", "Relaxing moves O atoms by up to 1.8 Å, so the values are of a face that has rearranged, and may no longer end as it was cut.", "The remaining notes are on the crystal's structure and ground state.", "The magnetic order is undecided, since the runs disagree on how the lowest states rank.", "The crystal's O₂ or O₃ groups have unpaired electrons, which r²SCAN spreads into a band. The superoxides of K, Rb and Cs are really insulators (Kováčik et al., 2012, arXiv:1206.1423), and this crystal may well be one too."]}, "run_times": {"this_property": ["The learned potential PET-OMat, first guess at the structure, which DFT may not use (44 atoms): 12 s on 4 vCPUs (AMD EPYC).", "The learned potential PET-OMat, screening and relaxations of candidate slabs, 4 runs: from 2.8 min (at most 96 atoms, 1 face) to 23 min (at most 200 atoms, 9 faces) on 16 vCPUs, summing to 39 min.", "r²SCAN relaxation in a fixed cell, 3 runs (88 atoms, spin-polarised, cell with vacuum): from 2.4 min (16 k-points, 7 steps) to 10 min (12 k-points, 8 steps) on 16 vCPUs (AMD EPYC), summing to 18 min.", "r²SCAN single point, 5 runs (spin-polarised): from 73 s (44 atoms, 324 k-points) to 11 min (88 atoms, 30 k-points, cell with vacuum) on 16 vCPUs (AMD EPYC), summing to 28 min.", "r²SCAN single point with band energies, 2 runs (88 atoms, spin-polarised, cell with vacuum): 5.5 min (36 k-points, bands at 6 k-points) and 13 min (30 k-points, bands at 14 k-points) on 16 vCPUs (AMD EPYC).", "r²SCAN single point (44 atoms, 360 k-points, spin-polarised): 5.7 min on 32 vCPUs (AMD EPYC).", "Together these used 31 vCPU-hours.", "These runs were for 3 cuts of its faces together."]}}